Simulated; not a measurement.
{"formula": "MgSe", "space_group": "P6_3/mmc", "property": "electric field gradients and quadrupole couplings", "method": {"name": "r²SCAN", "program": "dft", "known_error": "In our tests on 74 crystals, 83 quadrupole couplings of various elements lay typically 10% from the measured ones, and within 25% four times in five, though small ones can be far off."}, "notes": ["The gradients are for atoms at rest. Vzz is the tensor's principal value of largest size. A coupling is the size of eQVzz/h, for the isotope's tabulated quadrupole moment Q (Stone, IAEA, INDC(NDS)-0833, 2021).", "The remaining notes are on the crystal's structure and ground state.", "The gap in r²SCAN is typically 20 to 30% too narrow, by our tests."], "caution": "The crystal's structure or ground state is in some doubt; see the notes after the results.", "values": {"sites": {"Mg": {"Vzz_1e21_V_per_m2": -0.22, "asymmetry": 0.0, "Vzz_axis": "along c", "isotope": "25Mg", "quadrupole_coupling_size_MHz": 1.08, "highest_NQR_line_MHz": 0.325}, "Se": {"Vzz_1e21_V_per_m2": 0.97, "asymmetry": 0.0}}}, "structure": {"cell": {"a": 3.846, "c": 6.416}, "sites": [["Mg", "2a", 0, 0, 0], ["Se", "2c", "1/3", "2/3", 0.25]], "relaxed_in": "r²SCAN", "starting_structure": "a calculated one from the Alexandria database"}, "ground_state": {"method": "r²SCAN", "program": "dft", "energy_above_hull_meV_per_atom": 24, "magnetic_order": "none"}, "notes_on_the_results": {"notes": ["The remaining notes are on the crystal's structure and ground state.", "The crystal lies 24 meV per atom above another structure of this formula, one from the Materials Project in space group P6_3mc.", "Another structure of this formula, a measured one (COD 9008673) in space group Fm-3m, lies 12 meV per atom below the crystal."]}, "run_times": {"this_property": ["r²SCAN single point with electric field gradients (4 atoms, 600 k-points): 4 s on 4 vCPUs (AMD EPYC)."]}}